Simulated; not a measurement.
{"formula": "GaV4Te4Se4", "space_group": "F-43m", "property": "effective masses", "method": {"name": "r²SCAN without spin–orbit coupling or phonons, as the bare bands' conductivity masses, averaged over each edge's carriers at 300 K", "program": "The DFT code and BoltzTraP2 26.3.1"}, "notes": ["The distance to the next band is the least at one k-point, among the states within 0.1 eV of the edge.", "A density-of-states mass is that of one band with both spins which would hold as many carriers.", "Spin–orbit coupling on its heavy atoms can change the masses markedly.", "The moments are held in their order, which a real crystal may have lost at 300 K. Another order, even of nearly the same energy, can halve or double a heavy mass.", "Coordinates of k are in the reciprocal axes of the conventional cell.", "The remaining notes are on the crystal's structure and ground state.", "r²SCAN can choose the wrong magnetic order, or give one to a crystal that really has none."], "caution": "Some of these results are doubtful; see the notes after them.", "values": {"electron_mass_mₑ": 3.2, "electron_density_of_states_mass_mₑ": 2.2, "effective_density_of_conduction_states_at_300_K_per_cm3": 8.1e+19, "conduction_bottom_at": "Γ", "distance_to_the_next_conduction_band_of_its_spin_eV": 0.0, "distance_to_the_conduction_bottom_of_the_other_spin_eV": 0.1, "hole_mass_mₑ": 2.3, "hole_density_of_states_mass_mₑ": 3.9, "effective_density_of_valence_states_at_300_K_per_cm3": 1.9e+20, "valence_top_at": "W", "distance_to_the_next_valence_band_of_its_spin_eV": 0.82, "distance_to_the_valence_top_of_the_other_spin_eV": 0.59}, "structure": {"cell": {"a": 10.748}, "sites": [["Ga", "4a", 0, 0, 0], ["V", "16e", 0.4014, 0.4014, 0.4014], ["Te", "16e", 0.1373, 0.1373, 0.1373], ["Se", "16e", 0.6257, 0.6257, 0.6257]], "relaxed_in": "r²SCAN", "starting_structure": "a calculated one, made by putting other elements into a structure from the Materials Project or the Crystallography Open Database and relaxing it with the learned potential PET-OMat"}, "ground_state": {"method": "r²SCAN", "program": "dft", "energy_above_hull_meV_per_atom": 36, "magnetic_order": "ferromagnetic"}, "notes_on_the_results": {"notes": ["Two bands of one spin meet at the conduction bottom, to within 5 meV.", "HSE06 puts the conduction bottom near k = (0.67, 0.67, 0), so the electrons' masses may differ from these.", "The gap of these bands, 0.30 eV, is well under HSE06's, 0.68, but HSE06 can overstate the gaps of such compounds, so either may be the nearer.", "The real crystal may be a metal, without these band edges.", "The remaining notes are on the crystal's structure and ground state.", "Without a U, the gap in r²SCAN of a compound with moments on an open d shell can be several times too narrow."], "on_the_method": {"known_error": "We have no test on magnets or on bands as narrow as its electrons', whose masses depend strongly on the functional, and whose real carriers often hop as small polarons."}}, "run_times": {"this_property": ["r²SCAN single point with band energies (13 atoms, 128 k-points, bands at 16 k-points, spin-polarised): 32 s on 4 vCPUs (AMD EPYC).", "r²SCAN single point with band energies, 4 runs (13 atoms, 128 k-points, spin-polarised): from 30 s (bands at 72 k-points) to 1.8 min (bands at 320 k-points) on 16 vCPUs (AMD EPYC), summing to 5.6 min.", "BoltzTraP2, band interpolation and Boltzmann transport (13 atoms, 9 bands, 144 irreducible k-points): 5 s on 4 vCPUs (Intel Xeon).", "Together these used 92 vCPU-minutes."]}}